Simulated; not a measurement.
{"formula": "Sr2MnAlTe5", "space_group": "Cmc2_1", "property": "band gap", "method": {"name": "HSE06, without phonons or spin–orbit coupling", "program": "dft", "known_error": "In our tests HSE06 left no gap in two magnets that are measured to have one of about 1 eV or more."}, "notes": ["The calculation keeps the crystal's symmetry, so it could miss a gap that needs orbitals or charges to order, or atoms to pair.", "The remaining notes are on the crystal's structure and ground state.", "r²SCAN+rVV10 can give a metal moments that are too large, or that the real one lacks, and can choose the wrong order."], "caution": "The crystal's structure or ground state is in some doubt; see the notes after the results.", "values": {"band_gap_eV": 0.0}, "structure": {"cell": {"a": 4.263, "b": 20.114, "c": 13.399}, "sites": [["Sr", "4a", 0, 0.1081, 0], ["Sr", "4a", 0, 0.1199, 0.3616], ["Mn", "4a", 0, 0.2274, 0.6272], ["Al", "4a", 0, 0.4278, 0.2135], ["Te", "4a", 0, 0.0503, 0.6025], ["Te", "4a", 0, 0.2754, 0.9898], ["Te", "4a", 0, 0.2999, 0.2595], ["Te", "4a", 0, 0.3609, 0.675], ["Te", "4a", 0, 0.4898, 0.3808]], "relaxed_in": "r²SCAN+rVV10", "starting_structure": "a calculated one from the Alexandria database"}, "ground_state": {"method": "r²SCAN+rVV10", "program": "dft", "energy_above_hull_meV_per_atom": 73, "band_gap_eV": 0.0, "band_gap_with_spin_orbit_eV": 0.0, "magnetic_order": "ferromagnetic", "kind_of_order_is_decided_in_this_method": false}, "notes_on_the_results": {"notes": ["The valence and conduction bands overlap, by at least 0.46 eV.", "It isn't counted as a half-metal in HSE06: the minority spin has a gap of 1.95 eV, but the Fermi level lies at or beyond its lower edge.", "The remaining notes are on the crystal's structure and ground state.", "The magnetic order is undecided, since the lowest states are too close to rank with confidence."]}, "run_times": {"this_property": ["HSE06 single point with band energies, 2 runs (18 atoms, 24 k-points, bands at 10 k-points, spin-polarised): 92 s to 2.1 min each on 32 vCPUs (AMD EPYC).", "PBEsol+U single point, 2 runs (18 atoms, 10 k-points, spin-polarised): 23 s each on 4 vCPUs (AMD EPYC).", "PBEsol+U search for the lowest filling of the orbitals (18 atoms, 10 k-points, spin-polarised, light settings): 32 s on 4 vCPUs (AMD EPYC).", "Together these used 2.0 vCPU-hours."]}}